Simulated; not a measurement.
{"formula": "HfZrSi2", "space_group": "P2_1/m", "property": "electric field gradients and quadrupole couplings", "method": {"name": "r²SCAN", "program": "dft", "known_error": "In our tests on 74 crystals, 83 quadrupole couplings of various elements lay typically 10% from the measured ones, and within 25% four times in five, though small ones can be far off."}, "notes": ["The gradients are for atoms at rest. Vzz is the tensor's principal value of largest size. A coupling is the size of eQVzz/h, for the isotope's tabulated quadrupole moment Q (Stone, IAEA, INDC(NDS)-0833, 2021). A site's number counts its element's sites in the structure's order.", "Spin–orbit coupling is left out, which can move the gradients at and beside Hf. In our tests it moved some heavy elements' by next to nothing, and Bi's in Bi₂Se₃ by over half."], "caution": "Some of these results are doubtful; see the notes after them.", "structure": {"cell": {"a": 5.271, "b": 3.784, "c": 6.936, "beta": 90.24}, "sites": [["Hf", "2e", 0.1247, 0.25, 0.3252], ["Zr", "2e", 0.3739, 0.25, 0.8236], ["Si", "2e", 0.6391, 0.25, 0.458], ["Si", "2e", 0.8628, 0.25, 0.9563]], "relaxed_in": "r²SCAN", "starting_structure": "a calculated one from the Open Quantum Materials Database"}, "values": {"sites": {"Hf": {"Vzz_1e21_V_per_m2": -3.58, "asymmetry": 0.6, "Vzz_axis": "at 66° to its shortest bond (to Si)", "isotope": "177Hf", "quadrupole_coupling_size_MHz": 292, "highest_NQR_line_MHz": 60.2}, "Zr": {"Vzz_1e21_V_per_m2": -1.72, "asymmetry": 0.14, "isotope": "91Zr", "quadrupole_coupling_size_MHz": 7.31, "highest_NQR_line_MHz": 2.18}, "Si1": {"Vzz_1e21_V_per_m2": -1.84, "asymmetry": 0.18}, "Si2": {"Vzz_1e21_V_per_m2": -1.91, "asymmetry": 0.0}}}, "ground_state": {"method": "r²SCAN", "program": "dft", "energy_above_hull_meV_per_atom": 2, "magnetic_order": "none"}, "notes_on_the_results": {"notes": ["At Zr, Si1 and Si2, a coarser mesh of k-points may change the gradient by up to a quarter, or by 0.04 × 10²¹ V/m² where it is small."]}, "run_times": {"this_property": ["r²SCAN single point with electric field gradients, 2 runs (8 atoms): 20 s (1,296 k-points) and 45 s (2,816 k-points) on 16 vCPUs (Intel Xeon)."]}}